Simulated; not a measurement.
{"series": "addition to dangling bonds, as the face changes (reaction: GeCl₂(g) → GeCl₂*; crystal: Si; cover of the other sites: H; site's atoms: Ge and Ge)", "what_changes": "the face", "about": "These values are gathered from the members' own records, and the series may have further members that aren't given here. A pair of members is compared in the methods that have both. The methods disagree on it if two put it in opposite orders, each by more than any stated margin, and it's otherwise too close to tell if one is within that margin. Signs are counted likewise. A percentage is null where the mean size is within the margin. Agreement between methods doesn't show that they're right.", "quantities": [{"quantity": "the reaction energy, in eV", "methods_and_checks": ["Plane-wave PAW DFT on slabs in the DFT code, with no zero-point terms. A learned potential proposed the structures, r²SCAN+rVV10 converged them, and any other method is a single point on those. This sort of step missed our check against measurements. Against the measured activation energy of acetylene's sticking on Si(001), with zero-point terms added and the lowest of our mechanisms, r²SCAN+rVV10 was 0.50 eV too low (311% of its size). On the same structures the error was 0.48 eV (302%) in HSE06-D3(BJ), 0.41 eV (255%) in rev-vdW-DF2, 0.01 eV (6%) in RPBE. An apparent activation energy of sticking is only a rough measure of the saddle's energy from the gas. RPBE has no dispersion term, so can put a state that dispersion binds, as it does a large adsorbed molecule, far too high. The methods' agreement is therefore also counted without it. A value “on a cluster” is a hybrid's on the slab, corrected to the named method on a cluster that is cut from it, and so isn't independent of that hybrid's."], "members": [{"member": "(001)-2×1, at the two atoms of one dimer (bare Ge and bare Ge)", "r²SCAN+rVV10": -1.58, "HSE06-D3(BJ)": -1.62, "rev-vdW-DF2": -1.11, "RPBE": -0.53, "ωB97M-V on a cluster": -1.32}, {"member": "(110), at two bonded surface atoms (bare Ge and bare Ge)", "note": "Its own record lists a doubt. Its barrier counts from a state that already has one of the new bonds, so its saddle is only the later part's.", "r²SCAN+rVV10": -1.1, "CCSD(T) on a cluster": -1.06, "HSE06-D3(BJ)": -1.15, "rev-vdW-DF2": -0.65, "RPBE": -0.08, "ωB97M-V on a cluster": -0.85}], "agreement": {"margin": 0.03, "all methods but RPBE and ωB97M-V on a cluster and CCSD(T) on a cluster": {"on_each_member's_sign": {"agree": 2, "disagree": 0}, "on_each_pair's_order": {"agree": 1, "disagree": 0}}, "all methods": {"on_each_member's_sign": {"agree": 2, "disagree": 0}, "on_each_pair's_order": {"agree": 1, "disagree": 0}}, "HSE06-D3(BJ) against r²SCAN+rVV10": {"on_each_member's_sign": {"agree": 2, "disagree": 0}, "on_each_pair's_order": {"agree": 1, "disagree": 0}, "mean_difference": -0.045, "mean_absolute_difference_as_percent_of_the_mean_size": 3.4, "mean_absolute_difference_in_changes_between_members_as_percent_of_their_mean_size": 2.1}, "rev-vdW-DF2 against r²SCAN+rVV10": {"on_each_member's_sign": {"agree": 2, "disagree": 0}, "on_each_pair's_order": {"agree": 1, "disagree": 0}, "mean_difference": 0.46, "mean_absolute_difference_as_percent_of_the_mean_size": 34.3, "mean_absolute_difference_in_changes_between_members_as_percent_of_their_mean_size": 4.2}, "RPBE against r²SCAN+rVV10": {"on_each_member's_sign": {"agree": 2, "disagree": 0}, "on_each_pair's_order": {"agree": 1, "disagree": 0}, "mean_difference": 1.04, "mean_absolute_difference_as_percent_of_the_mean_size": 77.2, "mean_absolute_difference_in_changes_between_members_as_percent_of_their_mean_size": 6.3}, "ωB97M-V on a cluster against r²SCAN+rVV10": {"on_each_member's_sign": {"agree": 2, "disagree": 0}, "on_each_pair's_order": {"agree": 1, "disagree": 0}, "mean_difference": 0.255, "mean_absolute_difference_as_percent_of_the_mean_size": 19.0, "mean_absolute_difference_in_changes_between_members_as_percent_of_their_mean_size": 2.1}}}]}